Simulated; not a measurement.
{"fragment": "H", "formula": "H", "covered_by": "chd*, 2 in the cell, or 1.3 a nm²", "abbreviations": {"chd": "1,3-cyclohexadiene, C6H8"}, "face": "Ru(0001)", "about": "Part of a network of reactions for the thermal atomic layer deposition of Ru on itself. The slab was cut from the crystal at rev-vdW-DF2's lattice (a = 2.711, c = 4.276 Å), and is 6.4 Å thick, with its lowest 50% of atoms held. In rev-vdW-DF2's tests of this slab with Cl, CO and an adatom, a finer k-mesh than the energies' moved an energy of adsorption by up to 0.01 eV (0.5%), a wider cell (where the site was the same) by 0.01 eV (0.6%), and more held layers by 0.07 eV (3.3%), where the percentages are of those energies' mean size.", "method": "Plane-wave PAW DFT in our DFT code. rev-vdW-DF2 made the structures and vibrations, from starts that learned potentials proposed, and r²SCAN+rVV10, optB88-vdW and RPBE are single points on those structures. optB88-vdW is close kin to rev-vdW-DF2, so their agreement shows little. RPBE has no dispersion, so it binds large fragments too weakly, to the slab and to each other. A star marks what is adsorbed. Energies are electronic, with no zero-point energy unless they say so. PET-MAD ran with D3 dispersion. The slab is Ru100, with its lowest 50 atoms held, in a cell of 1.59 nm² by 22.5 Å, with a dipole correction. Its k-mesh is 2×2 shifted for structures and 3×3 shifted for energies, which are extrapolated from a Gaussian smearing of 0.2 eV. Each energy had a search for lower electronic states. rev-vdW-DF2's also tested for a magnet, and the other methods have spin only where it found one. In a bond or a structure the slab's atoms are marked (s) and the layer's (l), and z is from the slab's highest atom under the layer alone. Atoms count as bonded within 1.22 times the sum of their covalent radii plus 0.1 Å, and hollows of different stacking aren't told apart. Wavenumbers are with the slab held still, so by the reduced mass the stretch of a bond to one of its atoms is too low, by up to about half where that atom is much the lighter. The layer is held still too, so the stretch of a heavy atom's bond to one of its light atoms can be several times too low. The layer's copies are spectators, and whatever the equation names is added to them. Every structure has that same count, which stay whole on the slab but are arranged anew, and its energy is taken against the layer alone, as its own search arranged it, which needn't be the lowest way. What is added can squeeze the spectators into the rest of a small cell, which can cost more than on a wide face at this coverage. Only a metal atom that is added, bare or in a complex, may bond to spectators, and not if one of its ligands is their like. Any other bond to one counts as another species, and so as another step. Whether such a layer would form, or last at a process's temperature, isn't tested here.", "the_layer_alone_in_rev-vdW-DF2": {"copies_by_their_bonds": {"C to 1 Ru (×3); C to 2 Ru; H to 1 Ru": 2}}, "known_errors": ["Against 9 binding energies of H, O and small molecules on Ru, Rh and Ir, derived from measurements, the mean absolute error was 0.33 eV (29% of the mean size) in rev-vdW-DF2, 0.49 (43%) in r²SCAN+rVV10, 0.33 (29%) in optB88-vdW and 0.29 (25%) in RPBE. In rev-vdW-DF2, all of them were too strong. RPBE's error is mostly that of NH₃ and two alkanes, which it binds too weakly or not at all. In rev-vdW-DF2, 7 differences between them of over 0.2 eV (0.61 on average) were 25% off, and 100% had the right sign. So rev-vdW-DF2 missed our pass mark (0.2 eV and 25%, with differences under 50% off and 85% right in sign). Trends between faces are barely tested. No measured case had a halogen, a precursor or a large ligand, or was on Mo or a compound.", "That check is of clean faces. Among spectators only two values were checked, water's binding among O on Ru and CO's barrier to burning among O on Rh (with 0.44 of a layer, against the measured 0.5), and the mean absolute error was 0.18 eV (20% of the mean size) in rev-vdW-DF2, 0.33 (37%) in r²SCAN+rVV10, 0.18 (21%) in optB88-vdW and 0.27 (30%) in RPBE. These are too few for a pass.", "A lower arrangement may exist. A fragment that is no step's reactant has seldom had such a start.", "Of 161 random states and tops on covered faces, a search twice as long from another seed found one lower by over 0.1 eV for 29 (18%), by 1.12 eV at most, and only a higher one for 25. It found one for 1 of the 2 that had none.", "In 14 random cases with no spin in the narrower cells, VASP's r²SCAN+rVV10 gave the saddles' heights over their two ends within 0.008 eV of this program's on average (1.0% of their mean size), and 0.04 eV at worst."], "search": "The learned potential PET-MAD relaxed 56 starts, and then 48 changes to the lowest. Another learned potential relaxed the lowest again. DFT relaxed 4 of the proposed structures.", "reaction": "0.5 H2(g) → H*", "its_energy_eV": {"covered": {"rev-vdW-DF2": -0.6, "r²SCAN+rVV10": -0.7, "optB88-vdW": -0.52, "RPBE": -0.45, "range": "0.25 eV, 44% of their mean size (0.18 eV without RPBE)", "signs": "agree"}, "clean": {"rev-vdW-DF2": -0.62, "r²SCAN+rVV10": -0.73, "optB88-vdW": -0.56, "RPBE": -0.47}}, "rise_from_the_clean_face_eV": {"rev-vdW-DF2": 0.02, "r²SCAN+rVV10": 0.03, "optB88-vdW": 0.03, "RPBE": 0.02, "range": "0.01 eV, of values near zero (0.01 eV without RPBE)", "signs": "too near zero to tell"}, "in_rev-vdW-DF2": {"bonded": "H to 3 Ru", "bonded_on_the_clean_face": "H to 3 Ru", "bonds_to_the_slab_Å": {"H1–Ru(s)": [1.9, 1.91, 1.92]}, "bader_charge_e": -0.28, "work_function_eV": {"the_layer_alone": 4.05, "with_it": 4.01}, "wavenumbers_cm-1": "771 783 1092", "to_the_nearest_spectators_Å": ["H1–H(l) 3.05", "H1–H(l) 3.90"], "structure_Å": "H1 0.00 0.00 0.97; Ru(s) -0.04 -1.58 -0.11; Ru(s) -1.37 0.79 -0.11; Ru(s) 1.35 0.78 -0.12; H(l) 0.38 -2.66 2.41; H(l) 2.66 2.75 1.72"}, "notes": ["Some of the clean face's values are from a cell of another width."], "run_times": ["a search for a fragment's layers with the learned potential PET-MAD (226 atoms): 4,389 s on 16 vCPUs (AMD EPYC).", "anneals by molecular dynamics, and relaxations with a learned potential, and not DFT (128 atoms): 90 s on one shared H100.", "relaxations with a learned potential, and not DFT, 2 runs (128 to 129 atoms): 2 s each on one shared H100.", "rev-vdW-DF2 relaxation of a slab in our DFT code, 9 runs (128 to 129 atoms): 242 to 1,437 s each on 16 vCPUs (AMD EPYC, Intel Xeon).", "rev-vdW-DF2 single point on a slab in our DFT code, with a search for lower electronic states, 4 runs (128 to 129 atoms): 69 to 1,359 s each on 16 vCPUs (AMD EPYC, Intel Xeon).", "a search for a fragment's poses with the learned potential PET-MAD (101 atoms): 45 s on 16 vCPUs (AMD EPYC).", "a search for a fragment's poses among spectators with the learned potential PET-MAD (129 atoms): 351 s on 16 vCPUs (AMD EPYC).", "r²SCAN+rVV10 single point on a slab in our DFT code, with a search for lower electronic states, 2 runs (128 to 129 atoms): 467 to 709 s each on 16 vCPUs (AMD EPYC, Intel Xeon).", "optB88-vdW single point on a slab in our DFT code, with a search for lower electronic states, 2 runs (128 to 129 atoms): 107 to 167 s each on 16 vCPUs (AMD EPYC, Intel Xeon).", "RPBE single point on a slab in our DFT code, with a search for lower electronic states, 2 runs (128 to 129 atoms): 155 to 175 s each on 16 vCPUs (Intel Xeon).", "rev-vdW-DF2 force constants of an adsorbate by finite differences in our DFT code (129 atoms): 213 s on 16 vCPUs (AMD EPYC)."]}